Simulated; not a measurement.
{"formula": "Y2Ti2Ge2N", "space_group": "I4/mmm", "property": "Bader charges", "method": {"name": "r²SCAN, with Bader's analysis of the density", "program": "our DFT code", "known_error": "In our tests on over 100 crystals, our DFT code's and VASP's mean charges of an element differed by 0.01 e in the median, and by about 0.3 e at most, in perchlorates, where our DFT code's match a calculation with all the electrons."}, "notes": ["A Bader charge is not an oxidation state: in a salt it's usually smaller, and in an alloy it also counts how the atoms share the space.", "Our own script averages the atoms' charges, and gives any maximum of the density on a bond between two like atoms of a non-metal or metalloid to those atoms.", "Electrons between the atoms, as in an electride, count as an atom's unless the density has a maximum there.", "The remaining notes are on the crystal's structure and ground state.", "r²SCAN can give a metal moments that are too large, or that the real one lacks, and can choose the wrong order."], "caution": "The crystal's structure or ground state is in some doubt; see the notes after the results.", "values": {"mean_charges_e": {"Y": 1.61, "Ti": 1.39, "Ge": -2.06, "N": -1.88}, "mean_basin_volumes_Å3": {"Y": 16.5, "Ti": 10.5, "Ge": 30.7, "N": 12.4}}, "structure": {"cell": {"a": 4.123, "c": 15.04}, "sites": [["Y", "4e", 0, 0, 0.1679], ["Ti", "4c", 0, 0.5, 0], ["Ge", "4e", 0, 0, 0.3726], ["N", "2a", 0, 0, 0]], "relaxed_in": "r²SCAN", "starting_structure": "a calculated one from the Alexandria database"}, "ground_state": {"method": "r²SCAN", "program": "our DFT code", "energy_above_hull_meV_per_atom": 4, "magnetic_order": "ferromagnetic", "kind_of_order_is_decided_in_this_method": false}, "notes_on_the_results": {"notes": ["The remaining notes are on the crystal's structure and ground state.", "The magnetic order is undecided, since the lowest states are too close to rank with confidence."]}, "run_times": {"this_property": ["Our DFT code, r²SCAN single point with Bader charges, 2 runs (7 atoms, 800 k-points, spin-polarised): 2.3 to 6.0 min each on 4 vCPUs (AMD EPYC)."]}}